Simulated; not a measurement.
{"formula": "KPbNpCl6", "space_group": "P-31c", "property": "band gap", "method": {"name": "HSE06, without phonons or spin–orbit coupling", "program": "dft", "known_error": "We have no test on such magnets, and in our tests on four magnetic dioxides of actinides HSE06 missed the measured gap by 0.3 eV on average."}, "notes": ["Whether the gap is direct is judged in the zone of the magnetic cell, which is twice as large as the crystal's primitive cell and folds its bands.", "Spin–orbit coupling, which is left out, splits a partly filled f shell, and may change this gap markedly.", "The remaining notes are on the crystal's structure and ground state.", "A partly filled 5f shell has several states in r²SCAN, and a calculation can end in one that is up to 0.1 eV per atom above the lowest, with another gap and another ranking of the magnetic orders.", "The ground state's moments on neptunium are the spins alone, without the orbital moments that spin–orbit coupling brings. The real moments on neptunium, and their order, may be quite different, or they may vanish.", "r²SCAN puts the filled 5f levels of neptunium too high and the empty ones too low, so the real gap may be much wider than r²SCAN's, as it was by 1.5 to 2 eV in our tests of three dioxides.", "r²SCAN+rVV10 can choose the wrong magnetic order, or give one to a crystal that really has none."], "caution": "The crystal's structure or ground state is in some doubt; see the notes after the results.", "structure": {"cell": {"a": 7.392, "c": 12.47}, "sites": [["K", "2b", 0, 0, 0], ["Pb", "2c", "1/3", "2/3", 0.25], ["Np", "2d", "2/3", "1/3", 0.25], ["Cl", "12i", 0.0142, 0.3669, 0.6281]], "relaxed_in": "r²SCAN+rVV10", "starting_structure": "a calculated one from the Alexandria database"}, "values": {"band_gap_eV": 3.78, "gap_type": "indirect, but nearly direct", "least_direct_gap_eV": 3.81, "band_gap_with_spin_orbit_eV": null}, "ground_state": {"method": "r²SCAN+rVV10", "program": "dft", "energy_above_hull_meV_per_atom": 83, "band_gap_eV": 1.9, "band_gap_with_spin_orbit_eV": 1.63, "magnetic_order": "antiferromagnetic"}, "notes_on_the_results": {"notes": ["HSE06 with spin–orbit coupling isn't set up here for magnets. The change that the coupling makes in r²SCAN+rVV10 would leave a gap of 3.50 eV, but what it does to this partly filled shell there needn't hold in HSE06.", "The remaining notes are on the crystal's structure and ground state.", "In its magnetic order, a distortion strains the crystal by up to 0.8% and shifts atoms by up to 0.03 Å, which is averaged out in the structure that is given.", "The ground state's band edges weren't searched for again with spin–orbit coupling, so its gap with that may be too wide."]}, "run_times": {"this_property": ["HSE06 single point with band energies, 2 runs (36 atoms, 4 k-points, bands at 6 k-points, spin-polarised): 21 to 23 min each on 32 vCPUs (Intel Xeon).", "PBEsol+U single point, 2 runs (36 atoms, 2 k-points, spin-polarised): 62 s to 2.3 min each on 4 vCPUs (Intel Xeon).", "PBEsol+U single point (36 atoms, 2 k-points, spin-polarised): 84 s on 16 vCPUs (Intel Xeon).", "PBEsol+U search for the lowest filling of the orbitals (36 atoms, 2 k-points, spin-polarised, light settings): 14 min on 4 vCPUs (Intel Xeon).", "Together these used 25 vCPU-hours."]}}